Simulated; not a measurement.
{"formula": "C7H10O5", "space_group": "P1", "property": "effective masses", "method": {"name": "r²SCAN+rVV10 without spin–orbit coupling or phonons, as the bare bands' conductivity masses, averaged over each edge's carriers at 300 K", "program": "The DFT code and BoltzTraP2 26.3.1"}, "notes": ["A carrier's mass is the harmonic mean over directions.", "The distance to the next band is the least at one k-point, among the states within 0.1 eV of the edge.", "Coordinates of k are in the reciprocal axes of the conventional cell.", "The remaining notes are on the crystal's structure and ground state.", "In a crystal of molecules, the gap in r²SCAN+rVV10 was typically 35 to 45% narrower than by G₀W₀ in our tests."], "structure": {"cell": {"a": 5.027, "b": 5.33, "c": 7.27, "alpha": 95.55, "beta": 104.21, "gamma": 103.14}, "sites": [["C", "1a", 0, 0, 0], ["C", "1a", 0.0713, 0.1144, 0.4538], ["C", "1a", 0.1739, 0.887, 0.5253], ["C", "1a", 0.6679, 0.556, 0.8632], ["C", "1a", 0.83, 0.9802, 0.2674], ["C", "1a", 0.8884, 0.7138, 0.2175], ["C", "1a", 0.9296, 0.7074, 0.0173], ["H", "1a", 0.0397, 0.7821, 0.6057], ["H", "1a", 0.1064, 0.626, 1.0059], ["H", "1a", 0.2282, 0.0881, 0.0607], ["H", "1a", 0.2357, 0.4388, 0.3688], ["H", "1a", 0.395, 0.9429, 0.6122], ["H", "1a", 0.5511, 0.4011, 0.5945], ["H", "1a", 0.6211, 0.9638, 0.2912], ["H", "1a", 0.7223, 0.5482, 0.2286], ["H", "1a", 0.9362, 0.0412, 0.8538], ["H", "1a", 0.9966, 0.2202, 0.5588], ["O", "1a", 0.1545, 0.7204, 0.3518], ["O", "1a", 0.3005, 0.2852, 0.4087], ["O", "1a", 0.4266, 0.5114, 0.8781], ["O", "1a", 0.7309, 0.4823, 0.7022], ["O", "1a", 0.8406, 0.1122, 0.1077]], "relaxed_in": "r²SCAN+rVV10", "starting_structure": "a measured one from the Crystallography Open Database"}, "values": {"electron_mass_mₑ": 6.7, "electron_masses_by_direction_mₑ": {"at 7° from [110]": 2.8, "at 12° from [011]": 16, "at 14° from [1−11]": 30}, "electron_density_of_states_mass_mₑ": 13, "effective_density_of_conduction_states_at_300_K_per_cm3": 1.2e+21, "conduction_bottom_at": "zone-boundary point k = (0, 0, 0.5)", "distance_to_the_next_conduction_band_eV": 0.43, "hole_mass_mₑ": 20, "hole_masses_by_direction_mₑ": {"at 9° from the normal to the ab plane": 15, "normal to the ac plane": 19, "at 3° from a": 29}, "hole_density_of_states_mass_mₑ": 18, "effective_density_of_valence_states_at_300_K_per_cm3": 1.9e+21, "valence_top_at": "zone-boundary point k = (0.5, 0, −0.5)", "distance_to_the_next_valence_band_eV": 0.43}, "ground_state": {"method": "r²SCAN+rVV10", "program": "dft", "energy_above_hull_meV_per_atom": 228, "magnetic_order": "none"}, "notes_on_the_results": {"notes": ["The valence band comes within 0.02 eV of its top at the zone-boundary point k = (0, 0, 0.5) too.", "The remaining notes are on the crystal's structure and ground state.", "Its volume ends 5% smaller than in the measured structure from which it began. The calculation leaves out thermal and zero-point expansion."], "on_the_method": {"known_error": "We have no test on crystals of molecules or on bands as narrow as its electrons' and holes', whose masses depend strongly on the functional, and whose real carriers often hop as small polarons."}}, "run_times": {"this_property": ["r²SCAN+rVV10 single point with band energies, 4 runs (22 atoms, 60 k-points): from 12 s (bands at 162 k-points) to 18 s (bands at 320 k-points) on 16 vCPUs (AMD EPYC), summing to 56 s.", "BoltzTraP2, band interpolation and Boltzmann transport (22 atoms, 4 bands, 417 irreducible k-points): 4 s on 4 vCPUs (AMD EPYC).", "Together these used 15 vCPU-minutes."]}}